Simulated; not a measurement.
{"fragment": "I", "formula": "I", "covered_by": "iPr-amd*, 2 in the cell, or 1.3 a nm²", "abbreviations": {"iPr-amd": "N,N'-diisopropylacetamidinate, C8H17N2"}, "face": "CoSi(100)", "about": "Part of a network of reactions for the thermal atomic layer deposition of CoSi on itself. The slab was cut from the crystal at rev-vdW-DF2's lattice (a = 4.419 Å), and is 7.5 Å thick, with its lowest 50% of atoms held and Co and Si outermost. In rev-vdW-DF2 it had the lowest surface energy, by only 1 to 3%, of 29 endings of 6 low-index faces that aren't polar, each in its smallest cell, at chemical potentials midway between those of the film's equilibria with its two neighbouring solids. In rev-vdW-DF2's tests of this slab with Cl, CO and an adatom, a finer k-mesh than the energies' moved an energy of adsorption by up to 0.008 eV (0.5%), a wider cell (where the site was the same) by 0.005 eV (0.3%), and more held layers by 0.01 eV (0.7%), where the percentages are of those energies' mean size. The clean slab has no moment in rev-vdW-DF2, but r²SCAN+rVV10 has a magnetic state that is 20 meV an atom lower, which isn't used.", "method": "Plane-wave PAW DFT in our DFT code. rev-vdW-DF2 made the structures and vibrations, from starts that learned potentials proposed, and r²SCAN+rVV10, optB88-vdW and RPBE are single points on those structures. optB88-vdW is close kin to rev-vdW-DF2, so their agreement shows little. RPBE has no dispersion, so it binds large fragments too weakly, to the slab and to each other. A star marks what is adsorbed. Energies are electronic, with no zero-point energy unless they say so. PET-MAD ran with D3 dispersion. The slab is Co64Si64, with its lowest 64 atoms held, in a cell of 1.56 nm² by 25 Å, with a dipole correction. Its k-mesh is 2×2 shifted for structures and 2×2 shifted for energies, which are extrapolated from a Gaussian smearing of 0.2 eV. Each energy had a search for lower electronic states. rev-vdW-DF2's also tested for a magnet, and the other methods have spin only where it found one. In a bond or a structure the slab's atoms are marked (s) and the layer's (l), and z is from the slab's highest atom under the layer alone. Atoms count as bonded within 1.22 times the sum of their covalent radii plus 0.1 Å, and hollows of different stacking aren't told apart. Wavenumbers are with the slab held still, so by the reduced mass the stretch of a bond to one of its atoms is too low, by up to about half where that atom is much the lighter. The layer is held still too, so the stretch of a heavy atom's bond to one of its light atoms can be several times too low. The layer's copies are spectators, and whatever the equation names is added to them. Every structure has that same count, which stay whole on the slab but are arranged anew, and its energy is taken against the layer alone, as its own search arranged it, which needn't be the lowest way. What is added can squeeze the spectators into the rest of a small cell, which can cost more than on a wide face at this coverage. Only a metal atom that is added, bare or in a complex, may bond to spectators, and not if one of its ligands is their like. Any other bond to one counts as another species, and so as another step. Whether such a layer would form, or last at a process's temperature, isn't tested here.", "the_layer_alone_in_rev-vdW-DF2": {"copies_by_their_bonds": {"N to 1 Co; N to 1 Si": 2}}, "known_errors": ["Against 9 binding energies of H, O and small molecules on Ru, Rh and Ir, derived from measurements, the mean absolute error was 0.33 eV (29% of the mean size) in rev-vdW-DF2, 0.49 (43%) in r²SCAN+rVV10, 0.33 (29%) in optB88-vdW and 0.29 (25%) in RPBE. In rev-vdW-DF2, all of them were too strong. RPBE's error is mostly that of NH₃ and two alkanes, which it binds too weakly or not at all. In rev-vdW-DF2, 7 differences between them of over 0.2 eV (0.61 on average) were 25% off, and 100% had the right sign. So rev-vdW-DF2 missed our pass mark (0.2 eV and 25%, with differences under 50% off and 85% right in sign). Trends between faces are barely tested. No measured case had a halogen, a precursor or a large ligand, or was on Mo or a compound.", "That check is of clean faces. Among spectators only two values were checked, water's binding among O on Ru and CO's barrier to burning among O on Rh (with 0.44 of a layer, against the measured 0.5), and the mean absolute error was 0.18 eV (20% of the mean size) in rev-vdW-DF2, 0.33 (37%) in r²SCAN+rVV10, 0.18 (21%) in optB88-vdW and 0.27 (30%) in RPBE. These are too few for a pass.", "A lower arrangement may exist. A fragment that is no step's reactant has seldom had such a start.", "Of 161 random states and tops on covered faces, a search twice as long from another seed found one lower by over 0.1 eV for 29 (18%), by 1.12 eV at most, and only a higher one for 25. It found one for 1 of the 2 that had none.", "In 14 random cases with no spin in the narrower cells, VASP's r²SCAN+rVV10 gave the saddles' heights over their two ends within 0.008 eV of this program's on average (1.0% of their mean size), and 0.04 eV at worst."], "search": "The learned potential PET-MAD relaxed 72 starts, and then 32 changes to the lowest. Another learned potential relaxed the lowest again. DFT relaxed 4 of the proposed structures.", "reaction": "I(g) → I*", "its_energy_eV": {"covered": {"rev-vdW-DF2": -2.77, "r²SCAN+rVV10": -2.88, "optB88-vdW": -2.77, "RPBE": -1.92, "range": "0.96 eV, 37% of their mean size (0.11 eV without RPBE)", "signs": "agree"}, "clean": {"rev-vdW-DF2": -2.7, "r²SCAN+rVV10": -2.79, "optB88-vdW": -2.69, "RPBE": -2.19}}, "rise_from_the_clean_face_eV": {"rev-vdW-DF2": -0.06, "r²SCAN+rVV10": -0.09, "optB88-vdW": -0.08, "RPBE": 0.27, "range": "0.36 eV, 288% of their mean size (0.03 eV without RPBE)", "signs": "differ, but only by RPBE's"}, "in_rev-vdW-DF2": {"bonded": "I to 1 Co and 1 Si", "bonded_on_the_clean_face": "I to 1 Co and 1 Si", "bonds_to_the_slab_Å": {"I1–Co(s)": [2.65], "I1–Si(s)": [2.92]}, "bader_charge_e": -0.4, "work_function_eV": {"the_layer_alone": 3.44, "with_it": 3.61}, "wavenumbers_cm-1": "34 47 101", "to_the_nearest_spectators_Å": ["I1–H(l) 3.26", "I1–C(l) 3.71"], "structure_Å": "I1 0.00 0.00 2.31; Si(s) 1.12 -1.06 -0.17; Co(s) 0.07 1.03 -0.13; H(l) 2.92 -1.21 3.12; C(l) 2.60 2.12 3.90"}, "notes": ["Some of the clean face's values are from a cell of another width."], "run_times": ["a search for a fragment's layers with the learned potential PET-MAD (236 atoms): 4,004 s on 16 vCPUs (AMD EPYC).", "anneals by molecular dynamics, and relaxations with a learned potential, and not DFT (182 atoms): 47 s on one shared H100.", "relaxations with a learned potential, and not DFT, 2 runs (182 to 183 atoms): 3 s each on one shared H100.", "rev-vdW-DF2 relaxation of a slab in our DFT code, 8 runs (182 to 183 atoms): 225 to 647 s each on 16 vCPUs (AMD EPYC, Intel Xeon).", "rev-vdW-DF2 single point on a slab in our DFT code, with a search for lower electronic states, 3 runs (182 to 183 atoms): 168 to 2,221 s each on 16 vCPUs (AMD EPYC, Intel Xeon).", "a search for a fragment's poses with the learned potential PET-MAD (129 atoms): 122 s on 16 vCPUs (Intel Xeon).", "a search for a fragment's poses among spectators with the learned potential PET-MAD (183 atoms): 858 s on 16 vCPUs (AMD EPYC).", "r²SCAN+rVV10 single point on a slab in our DFT code, with a search for lower electronic states, 2 runs (182 to 183 atoms): 237 to 472 s each on 16 vCPUs (AMD EPYC).", "optB88-vdW single point on a slab in our DFT code, with a search for lower electronic states, 2 runs (182 to 183 atoms): 58 to 71 s each on 16 vCPUs (AMD EPYC).", "RPBE single point on a slab in our DFT code, with a search for lower electronic states, 2 runs (182 to 183 atoms): 44 to 55 s each on 16 vCPUs (AMD EPYC, Intel Xeon).", "rev-vdW-DF2 force constants of an adsorbate by finite differences in our DFT code (183 atoms): 230 s on 16 vCPUs (AMD EPYC)."]}